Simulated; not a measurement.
{"material": "4 layers of GaS, stacked as AbbA CaaC AccA CaaC", "series": ["4 layers of GaS: the stacking changes"], "method": "Plane-wave PAW DFT in VASP, with static nuclei and a dipole correction, for a free-standing stack. It's relaxed in r²SCAN+rVV10 at 480 eV and 12×12 k-points, and again in each of rev-vdW-DF2, optB86b-vdW and LDA, on that method's own lattice. The lattice is the lone layer's. HSE06-D3(BJ) gives single points on the r²SCAN+rVV10 structures, at 350 eV and 6×6 k-points. Levels are generalised Kohn–Sham ones, on the mesh and the lines of symmetry, or for HSE06 on its mesh and at the main method's edges and valleys. Spin–orbit coupling is left out unless it's named, and starts with spin were tried in r²SCAN+rVV10. Each layer's type of structure is assumed, and it may never have been made in that form. The stacking is chosen, and keeps its threefold symmetry. It needn't be the lowest. The FFT grids are set by hand, so that compared runs share them, and VASP warns wherever one is under its accurate size.", "definitions": "A stacking's letters are its planes' sites from the bottom, with capitals for the anions and a space between layers. Two layers are parallel if the sites run the same way from the first plane of each to its second. The binding energy is against the layers alone on the same lattice, per area of one interface, and a spacing is between the facing planes of atoms. The potential's step is the electrostatic potential in the vacuum above less that below, and so is positive where the dipole points up. An electron's vacuum level is that much higher below than above. The polarisation is the dipole per area, which is ε₀ times the step. The moved electrons are those that cross the middle of a gap as the layers are put together.", "known_errors": ["Against measurements, r²SCAN+rVV10's mean absolute error, as a share of their mean, is 16% for the steps of BN's and four dichalcogenides' parallel stacks of 2 to 6 layers (chiefly Wang et al., arXiv:2108.07659, and Cao et al., arXiv:2407.20303; 14 values, mostly too low; 18% in changes between like cases, with 13 of 16 the right way; mark met); 0.3% for hexagonal layers' lattice constants, against their bulk crystals' (11 values, mostly too high; 2.2% in changes between like cases, with 53 of 53 the right way; mark met); 1.6% for the distances between layers' middles, against their bulk crystals' (13 values, mostly too high; 3.4% in changes between like cases, with 67 of 67 the right way; mark met). The marks are our own, and were set beforehand.", "r²SCAN+rVV10's steps are 10% off measured ones in bilayers and 20% in thicker stacks, for BN and dichalcogenides. It puts MoS₂'s above those of WS₂, MoSe₂ and WSe₂, where the one study of all four puts it lowest.", "The LDA has no long-range dispersion. Its binding energies in an early sample of bilayers differ from r²SCAN+rVV10's by 34% (144 cases, mostly below, and 50% at worst).", "Band edges and gaps weren't checked against measurements. These methods' gaps, HSE06's included, are usually under a free layer's quasiparticle gap."], "layers": [{"layer": "GaS", "structure": "of GaSe's type", "r²SCAN+rVV10": {"own_lattice_constant_A": 3.576, "strain_percent": 0.0, "size_of_its_own_step_V": 0.0}}], "each_layer_against_the_one_below": ["parallel", "antiparallel", "antiparallel"], "lattice_constant_A": {"r²SCAN+rVV10": 3.576, "rev-vdW-DF2": 3.6, "optB86b-vdW": 3.592, "LDA": 3.532}, "binding_energy_meV_per_A2": {"r²SCAN+rVV10": 15.6, "LDA": 8.46}, "spacings_from_the_bottom_A": {"r²SCAN+rVV10": [3.184, 3.202, 3.208], "rev-vdW-DF2": [3.123, 3.155, 3.161], "optB86b-vdW": [3.123, 3.152, 3.159], "LDA": [3.015, 3.058, 3.06]}, "potential's_step_mV": {"r²SCAN+rVV10": 9.8, "rev-vdW-DF2": 14.4, "optB86b-vdW": 14.3, "LDA": 23.2, "HSE06-D3(BJ)": 6.5}, "methods_agree_on_its_sign": "yes", "polarisation_pC_per_m": {"r²SCAN+rVV10": 0.087, "rev-vdW-DF2": 0.128, "optB86b-vdW": 0.127, "LDA": 0.205, "HSE06-D3(BJ)": 0.058}, "rise_of_the_mean_potential_at_the_atoms_from_each_layer_to_the_next_mV": {"r²SCAN+rVV10": [17.1, 0.1, -6.7], "rev-vdW-DF2": [23.2, -0.3, -7.9], "rev-vdW-DF2 with spin–orbit coupling": [23.3, -0.4, -7.9], "optB86b-vdW": [22.2, -0.3, -7.5], "LDA": [30.1, 0.3, -6.2], "HSE06": [14.1, 0.1, -7.4]}, "electrons_moved_up_across_each_gap_1e12_per_cm2": {"r²SCAN+rVV10": [-0.55, 0.0, 0.03]}, "gap_eV": {"r²SCAN+rVV10": 2.07, "rev-vdW-DF2": 1.762, "rev-vdW-DF2 with spin–orbit coupling": 1.761, "optB86b-vdW": 1.8, "LDA": 1.613, "HSE06": 2.538}, "valence_and_conduction_edges_against_the_vacuum_above_eV": {"r²SCAN+rVV10": [-5.974, -3.904], "rev-vdW-DF2": [-5.93, -4.167], "rev-vdW-DF2 with spin–orbit coupling": [-5.928, -4.167], "optB86b-vdW": [-5.904, -4.104], "LDA": [-5.822, -4.209], "HSE06": [-6.279, -3.741]}, "their_places": {"r²SCAN+rVV10": ["0.03 of the way from Γ to K, with 14%, 37%, 35% and 13% on the layers from the bottom", "M, with 7%, 35%, 43% and 15% on the layers from the bottom"], "rev-vdW-DF2 with spin–orbit coupling": ["0.07 of the way from Γ to K, with 16%, 37%, 34% and 13% on the layers from the bottom", "Γ, with 19%, 30%, 31% and 20% on the layers from the bottom"], "HSE06": ["0.03 of the way from Γ to K, with 14%, 38%, 36% and 12% on the layers from the bottom", "M, with 6%, 33%, 44% and 17% on the layers from the bottom"]}, "r²SCAN+rVV10_structure": {"cell_A": [[3.0972, -1.7882, 0.0], [3.0972, 1.7882, 0.0], [0.0, 0.0, 42.0]], "fractional_positions": {"S": "0.0000 0.0000 0.1674; 0.0000 0.0000 0.2767; 0.6667 0.6667 0.3525; 0.6667 0.6667 0.4617; 0.0000 0.0000 0.5380; 0.0000 0.0000 0.6472; 0.6667 0.6667 0.7236; 0.6667 0.6667 0.8329", "Ga": "0.3333 0.3333 0.1931; 0.3333 0.3333 0.2511; 0.0000 0.0000 0.3781; 0.0000 0.0000 0.4361; 0.6667 0.6667 0.5636; 0.6667 0.6667 0.6216; 0.0000 0.0000 0.7492; 0.0000 0.0000 0.8072"}}, "run_times": ["r²SCAN+rVV10 relaxation in VASP, 2 runs (4 atoms): 421 to 464 s each on 8 vCPUs (AMD EPYC).", "r²SCAN+rVV10 relaxation in VASP (16 atoms): 1,278 s on 32 vCPUs (AMD EPYC).", "r²SCAN+rVV10 relaxation in VASP (4 atoms): 190 s on 16 vCPUs (Intel Xeon).", "r²SCAN+rVV10 single point and bands in VASP (16 atoms): 1,303 s on 32 vCPUs (AMD EPYC).", "rev-vdW-DF2 relaxation in VASP, 2 runs (4 atoms): 139 to 238 s each on 8 vCPUs (Intel Xeon).", "rev-vdW-DF2 relaxation in VASP (16 atoms): 1,151 s on 16 vCPUs (AMD EPYC).", "rev-vdW-DF2 single point and bands in VASP (16 atoms): 310 s on 32 vCPUs (Intel Xeon).", "rev-vdW-DF2 single point and bands with spin–orbit coupling in VASP (16 atoms): 2,881 s on 32 vCPUs (AMD EPYC).", "optB86b-vdW relaxation in VASP, 2 runs (4 atoms): 146 to 241 s each on 8 vCPUs (AMD EPYC, Intel Xeon).", "optB86b-vdW relaxation in VASP (16 atoms): 780 s on 16 vCPUs (AMD EPYC).", "optB86b-vdW single point and bands in VASP (16 atoms): 576 s on 32 vCPUs (AMD EPYC).", "LDA relaxation in VASP, 2 runs (4 atoms): 76 to 93 s each on 8 vCPUs (Intel Xeon).", "LDA relaxation in VASP (16 atoms): 556 s on 16 vCPUs (AMD EPYC).", "LDA single point and bands in VASP (16 atoms): 335 s on 32 vCPUs (Intel Xeon).", "r²SCAN+rVV10 single points with spin in VASP (16 atoms): 3,002 s on 32 vCPUs (AMD EPYC).", "r²SCAN+rVV10 single points of the layers, together and alone, in VASP (16 atoms): 686 s on 32 vCPUs (AMD EPYC).", "HSE06-D3(BJ) single point in VASP (16 atoms): 2,091 s on 32 vCPUs (Intel Xeon)."]}